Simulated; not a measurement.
{"series": "The residual resistivity of W (bcc) with B between the sites", "what_changes": "their number", "about": "These values are gathered from the members' own records, and the series may have further members that aren't given here. A pair of members is compared in the methods that have both. The methods disagree on it if two put it in opposite orders, each by more than any stated margin, and it's otherwise too close to tell if one is within that margin. Signs are counted likewise. A percentage is null where the mean size is within the margin. Agreement between methods doesn't show that they're right.", "quantities": [{"quantity": "the residual resistivity, in µΩ·cm", "methods_and_checks": ["The Kubo–Greenwood formula on plane-wave DFT in VASP, with our own extrapolation from an added scattering rate η to none, in three random supercells of about 200 sites, with their atoms at rest after relaxations by a learned potential and then PBEsol. That potential alone chose the place between the sites. The cells' scatter leaves a value unsure by several per cent or more, in all the methods alike, so close members' order is unsure. We didn't calculate whether a crystal would hold so much disorder. We compared about 680 of our results with about 3 defects for each 100 sites, in PBEsol, with the dilute limit by another method and program, which they needn't match exactly. In hosts with ample carriers, about 530 defects with no spin gave a median of 0.99 times that limit, with four fifths between 0.78 and 1.22 times, and all between 0.3 and 2.5. Another 70 weak scatterers, whose limit is under 5 µΩ·cm, gave 0.8 to 2.3 times, and 34 that were run with spin 0.2 to 1.9. In semimetals and other hosts with few carriers, 46 gave 0.1 to 3.3 times. That leaves out the cases that we call unresolved and ten whose guests lay in another place, and no larger amount was compared. The functionals share these errors, so their spread is no bound on them. This method narrowly passed its lab check on crystals. r²SCAN (or PBEsol, for three with moments) was off by a factor of 1.32 on average, where our limit for passing is 1.35, against the measured residual resistivities of 21 crystals with 2 to 26% of vacancies or solutes. It gave 0.6 to 1.3 times the measured value, but 3.5 times for one nitride whose perfect crystal is unstable. It put in the right order all ten pairs that differ only in amount, and whose measured values differ by over 20%. None had interstitials or exchanged atoms, and none was of NiAl, TiN, Ru, Mo, Rh or Ir."], "members": [{"member": "3.0 for each 100 of all its sites", "note": "Spin–orbit coupling, which these values lack, raised the resistivity of a lone defect of their sort by 17% in our other runs.", "r²SCAN": 17.7, "PBEsol": 16.8, "LDA": 16.1}, {"member": "6.0 for each 100 of all its sites", "note": "Spin–orbit coupling, which these values lack, raised the resistivity of a lone defect of their sort by 17% in our other runs.", "r²SCAN": 39.0, "PBEsol": 37.2, "LDA": 35.3}, {"member": "12.0 for each 100 of all its sites", "note": "Spin–orbit coupling, which these values lack, raised the resistivity of a lone defect of their sort by 17% in our other runs.", "r²SCAN": 70.2, "PBEsol": 66.9, "LDA": 65.4}], "agreement": {"margin": 2.0, "all methods": {"on_each_member's_sign": {"agree": 3, "disagree": 0}, "on_each_pair's_order": {"agree": 3, "disagree": 0}}, "PBEsol against r²SCAN": {"on_each_member's_sign": {"agree": 3, "disagree": 0}, "on_each_pair's_order": {"agree": 3, "disagree": 0}, "mean_difference": -2.0, "mean_absolute_difference_as_percent_of_the_mean_size": 4.7, "mean_absolute_difference_in_changes_between_members_as_percent_of_their_mean_size": 4.6}, "LDA against r²SCAN": {"on_each_member's_sign": {"agree": 3, "disagree": 0}, "on_each_pair's_order": {"agree": 3, "disagree": 0}, "mean_difference": -3.37, "mean_absolute_difference_as_percent_of_the_mean_size": 8.0, "mean_absolute_difference_in_changes_between_members_as_percent_of_their_mean_size": 6.1}}}]}